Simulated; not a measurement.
{"formula": "Ba3Ca3Ag4", "space_group": "Amm2", "property": "relaxed structure and formation energy", "method": {"name": "r²SCAN", "program": "dft", "known_error": "On alloys and other crystals with few anions or none in our tests, it missed measured formation enthalpies by 0.05 eV per atom and volumes by 1.5% on average. Its competing phases and elements may have used one too. Put on one zero, their energies agreed within 0.13 meV per atom in nine of ten, but about one magnetic run in fifty ended in another state."}, "notes": ["A learned potential took the relaxation's first steps, and DFT finished it. No distortion of lower symmetry was looked for, except any that an order of spins or orbitals brings, so the crystal may be unstable against one.", "The hull is built from a list of measured and predicted phases of these elements, in the same method. Most of those were relaxed by a learned potential and then loosely by DFT, which in a few left the potential's cell as it was.", "In our tests the cohesive energies of 22 transition metals missed by 0.4 eV per atom on average, and a compound carries its elements' errors in proportion.", "The states at the Fermi level are averaged over about 0.1 eV.", "A label such as Ba1 counts that element's sites, in the structure's order.", "The formation energy is relative to bcc Ba, fcc Ca and fcc Ag.", "Our list of phases has no other structure of this formula, so none was compared."], "structure": {"cell": {"a": 4.669, "b": 12.155, "c": 12.257}, "sites": [["Ba", "2a", 0, 0, 0], ["Ba", "4d", 0, 0.1689, 0.34], ["Ca", "2a", 0, 0, 0.6667], ["Ca", "4e", 0.5, 0.2416, 0.5924], ["Ag", "2b", 0.5, 0, 0.2129], ["Ag", "2b", 0.5, 0, 0.477], ["Ag", "4e", 0.5, 0.1176, 0.824]], "relaxed_in": "r²SCAN", "before_relaxation": {"source": "a calculated one from the Alexandria database", "space_group": "Amm2", "cell": {"a": 4.704, "b": 12.222, "c": 12.227}, "sites": [["Ba", "2a", 0, 0, 0], ["Ba", "4d", 0, 0.17, 0.3385], ["Ca", "2a", 0, 0, 0.6651], ["Ca", "4e", 0.5, 0.2433, 0.5899], ["Ag", "2b", 0.5, 0, 0.2117], ["Ag", "2b", 0.5, 0, 0.4774], ["Ag", "4e", 0.5, 0.1192, 0.8225]]}}, "values": {"formation_energy_eV_per_atom": -0.218, "energy_above_hull_meV_per_atom": 26, "cohesive_energy_eV_per_atom": 2.6, "band_gap_eV": 0.0, "states_at_fermi_level_per_eV_per_atom": 0.79, "unenhanced_sommerfeld_coefficient_mJ_per_K2_per_mol_of_atoms": 1.85, "density_g_per_cm3": 4.6, "volume_Å3_per_atom": 34.78, "magnetic_order": "none", "dimensions_of_bonding": 3, "is_polar": true, "nearest_neighbours_Å": {"Ag–Ag": 2.86, "Ca–Ag": 3.21, "Ba–Ag": 3.48}, "neighbours": {"Ba1": "6 Ag (4 at 3.49 and 2 at 3.50 Å) and 5 Ca (4 at 4.07 and 1 at 4.09 Å)", "Ba2": "6 Ag (2 at 3.48, 2 at 3.50 and 2 at 3.53 Å) and 4 Ca at 3.98 Å", "Ca1": "6 Ag (2 at 3.29 and 4 at 3.35 Å) and 4 Ca at 3.86 Å", "Ca2": "4 Ag at 3.21 to 3.71 Å, 2 Ca at 3.86 Å and 6 Ba (4 at 3.98 and 2 at 4.07 Å)", "Ag1": "1 Ag at 3.24 Å, 2 Ca at 3.47 Å and 6 Ba (4 at 3.48 and 2 at 3.50 Å)", "Ag2": "1 Ag at 3.24 Å, 4 Ca (2 at 3.26 and 2 at 3.29 Å) and 4 Ba at 3.53 Å", "Ag3": "1 Ag at 2.86 Å, 4 Ca (1 at 3.21, 2 at 3.35 and 1 at 3.71 Å) and 4 Ba (2 at 3.49 and 2 at 3.50 Å)"}, "lowest_mixture_of_other_formulas": [{"formula": "Ba2Ca3Ag4", "space_group": "P2_1/c", "share_of_atoms": 0.9, "formation_energy_eV_per_atom": -0.272, "structure_is_from": "Alexandria"}, {"formula": "Ba", "share_of_atoms": 0.1}], "energy_above_that_mixture_meV_per_atom": 26}, "notes_on_the_results": {"notes": ["The relaxed crystal is itself among the listed phases, one from Alexandria.", "No lower state came from starting with parallel spins."]}, "run_times": {"relaxation_and_ground_state": ["The learned potential PET-MAD, first guess at the structure, which DFT may not use (10 atoms): 11 s on 4 vCPUs (AMD EPYC).", "r²SCAN single point, 5 runs (10 atoms): from 16 s (90 k-points, light settings) to 56 s (90 k-points, spin-polarised, light settings) on 4 vCPUs (AMD EPYC), summing to 3.2 min.", "r²SCAN relaxation (10 atoms, 108 k-points, 5 steps): 21 s on 16 vCPUs (AMD EPYC).", "r²SCAN single point with band energies (10 atoms, 168 k-points, bands at 121 k-points): 34 s on 16 vCPUs (AMD EPYC).", "Together these used 28 vCPU-minutes."]}}